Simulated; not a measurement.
{"series": "A molecule breaks one of a surface atom's bonds (the etchant: HF; the surface: Si(110), with one H on each top Si atom; the site: 1; the bond: to *SiH (a chain bond); the atom's end groups: H; the atom's bonds to the solid: 3)", "what_changes": "the proton's relay", "about": "These values are gathered from the members' own records, and the series may have further members that aren't given here. A pair of members is compared in the methods that have both. The methods disagree on it if two put it in opposite orders, each by more than any stated margin, and it's otherwise too close to tell if one is within that margin. Signs are counted likewise. A percentage is null where the mean size is within the margin. Agreement between methods doesn't show that they're right.", "quantities": [{"quantity": "the barrier from the lowest earlier minimum on the surface to the saddle, in eV", "methods_and_checks": ["Plane-wave PAW DFT on slabs in VASP 6.6.1, with no zero-point terms. A learned potential proposed the structures, r²SCAN+rVV10 converged them, and any other method is a single point on those. Where 17 saddles from the same search were set against experiments, mostly for small molecules on silicon and metals, r²SCAN+rVV10's energy from the gas was off by 0.38 eV on average (70% of their mean size), and too low in 16. Against seven measured activation energies of eliminations from silanes, halodisilanes and germanes in the gas, r²SCAN+rVV10 with zero-point terms was off by 0.18 eV on average (8%), and missed our mark on the changes between like reactions (0.28 eV off, or about 100% of their mean size). On those molecules ωB97M-V (7%) and CCSD(T) (5%) met our marks. The highest step of one atom's removal didn't predict the measured activation energies of eight whole etches of Si and SiO₂, and missed our mark. Three of those, all by halogens or their atoms, had a stage for which no path to a stable product was found, and the other five were off by 0.8 eV on average (about 80%). These checks, and any counts of repeated searches, are from calculations in our DFT code, another code. The quickest 26 of 28 steps that were searched afresh in both codes had the same sort of outcome, though in one a search found only a part of the path. Their r²SCAN+rVV10 barriers and other energies differed by a mean 0.018 eV (under 2%), and by at most 0.05 eV but for two reaction energies (0.13 and 0.28 eV), whose searches probably found different products. The other 2 weren't compared. RPBE has no dispersion term, so can put a state that dispersion binds, as it does a large adsorbed molecule, far too high. The methods' agreement is therefore also counted without it. A value “on a cluster” is a hybrid's on the slab, corrected to the named method on a cluster that is cut from it, and so isn't independent of that hybrid's."], "members": [{"member": "H₂O", "note": "Its own record lists a doubt.", "r²SCAN+rVV10": 1.96, "CCSD(T) on a cluster": 2.45, "HSE06-D3(BJ)": 2.22, "rev-vdW-DF2": 1.86, "RPBE": 2.19, "ωB97M-V on a cluster": 2.31}, {"member": "none", "r²SCAN+rVV10": 1.9, "CCSD(T) on a cluster": 2.26, "HSE06-D3(BJ)": 2.08, "rev-vdW-DF2": 1.79, "RPBE": 1.97, "ωB97M-V on a cluster": 2.11}], "agreement": {"margin": 0.03, "all methods but CCSD(T) on a cluster and RPBE and ωB97M-V on a cluster": {"on_each_member's_sign": {"agree": 2, "disagree": 0}, "on_each_pair's_order": {"agree": 1, "disagree": 0}}, "all methods": {"on_each_member's_sign": {"agree": 2, "disagree": 0}, "on_each_pair's_order": {"agree": 1, "disagree": 0}}, "HSE06-D3(BJ) against r²SCAN+rVV10": {"on_each_member's_sign": {"agree": 2, "disagree": 0}, "on_each_pair's_order": {"agree": 1, "disagree": 0}, "mean_difference": 0.22, "mean_absolute_difference_as_percent_of_the_mean_size": 11.4, "mean_absolute_difference_in_changes_between_members_as_percent_of_their_mean_size": 133.3}, "rev-vdW-DF2 against r²SCAN+rVV10": {"on_each_member's_sign": {"agree": 2, "disagree": 0}, "on_each_pair's_order": {"agree": 1, "disagree": 0}, "mean_difference": -0.105, "mean_absolute_difference_as_percent_of_the_mean_size": 5.4, "mean_absolute_difference_in_changes_between_members_as_percent_of_their_mean_size": 16.7}, "CCSD(T) on a cluster against r²SCAN+rVV10": {"on_each_member's_sign": {"agree": 2, "disagree": 0}, "on_each_pair's_order": {"agree": 1, "disagree": 0}, "mean_difference": 0.425, "mean_absolute_difference_as_percent_of_the_mean_size": 22.0, "mean_absolute_difference_in_changes_between_members_as_percent_of_their_mean_size": 216.7}, "RPBE against r²SCAN+rVV10": {"on_each_member's_sign": {"agree": 2, "disagree": 0}, "on_each_pair's_order": {"agree": 1, "disagree": 0}, "mean_difference": 0.15, "mean_absolute_difference_as_percent_of_the_mean_size": 7.8, "mean_absolute_difference_in_changes_between_members_as_percent_of_their_mean_size": 266.7}, "ωB97M-V on a cluster against r²SCAN+rVV10": {"on_each_member's_sign": {"agree": 2, "disagree": 0}, "on_each_pair's_order": {"agree": 1, "disagree": 0}, "mean_difference": 0.28, "mean_absolute_difference_as_percent_of_the_mean_size": 14.5, "mean_absolute_difference_in_changes_between_members_as_percent_of_their_mean_size": 233.3}}}, {"quantity": "the largest rise on the whole way from the reactants to the products, any desorption included, in eV", "methods_and_checks": ["Plane-wave PAW DFT on slabs in VASP 6.6.1, with no zero-point terms. A learned potential proposed the structures, r²SCAN+rVV10 converged them, and any other method is a single point on those. Where 17 saddles from the same search were set against experiments, mostly for small molecules on silicon and metals, r²SCAN+rVV10's energy from the gas was off by 0.38 eV on average (70% of their mean size), and too low in 16. Against seven measured activation energies of eliminations from silanes, halodisilanes and germanes in the gas, r²SCAN+rVV10 with zero-point terms was off by 0.18 eV on average (8%), and missed our mark on the changes between like reactions (0.28 eV off, or about 100% of their mean size). On those molecules ωB97M-V (7%) and CCSD(T) (5%) met our marks. The highest step of one atom's removal didn't predict the measured activation energies of eight whole etches of Si and SiO₂, and missed our mark. Three of those, all by halogens or their atoms, had a stage for which no path to a stable product was found, and the other five were off by 0.8 eV on average (about 80%). These checks, and any counts of repeated searches, are from calculations in our DFT code, another code. The quickest 26 of 28 steps that were searched afresh in both codes had the same sort of outcome, though in one a search found only a part of the path. Their r²SCAN+rVV10 barriers and other energies differed by a mean 0.018 eV (under 2%), and by at most 0.05 eV but for two reaction energies (0.13 and 0.28 eV), whose searches probably found different products. The other 2 weren't compared. RPBE has no dispersion term, so can put a state that dispersion binds, as it does a large adsorbed molecule, far too high. The methods' agreement is therefore also counted without it. A value “on a cluster” is a hybrid's on the slab, corrected to the named method on a cluster that is cut from it, and so isn't independent of that hybrid's."], "members": [{"member": "H₂O", "note": "Its own record lists a doubt.", "r²SCAN+rVV10": 1.96, "CCSD(T) on a cluster": 2.45, "HSE06-D3(BJ)": 2.22, "rev-vdW-DF2": 1.86, "RPBE": 2.19, "ωB97M-V on a cluster": 2.31}, {"member": "none", "r²SCAN+rVV10": 1.9, "CCSD(T) on a cluster": 2.26, "HSE06-D3(BJ)": 2.08, "rev-vdW-DF2": 1.79, "RPBE": 1.97, "ωB97M-V on a cluster": 2.11}], "agreement": {"margin": 0.03, "all methods but CCSD(T) on a cluster and RPBE and ωB97M-V on a cluster": {"on_each_member's_sign": {"agree": 2, "disagree": 0}, "on_each_pair's_order": {"agree": 1, "disagree": 0}}, "all methods": {"on_each_member's_sign": {"agree": 2, "disagree": 0}, "on_each_pair's_order": {"agree": 1, "disagree": 0}}, "HSE06-D3(BJ) against r²SCAN+rVV10": {"on_each_member's_sign": {"agree": 2, "disagree": 0}, "on_each_pair's_order": {"agree": 1, "disagree": 0}, "mean_difference": 0.22, "mean_absolute_difference_as_percent_of_the_mean_size": 11.4, "mean_absolute_difference_in_changes_between_members_as_percent_of_their_mean_size": 133.3}, "rev-vdW-DF2 against r²SCAN+rVV10": {"on_each_member's_sign": {"agree": 2, "disagree": 0}, "on_each_pair's_order": {"agree": 1, "disagree": 0}, "mean_difference": -0.105, "mean_absolute_difference_as_percent_of_the_mean_size": 5.4, "mean_absolute_difference_in_changes_between_members_as_percent_of_their_mean_size": 16.7}, "CCSD(T) on a cluster against r²SCAN+rVV10": {"on_each_member's_sign": {"agree": 2, "disagree": 0}, "on_each_pair's_order": {"agree": 1, "disagree": 0}, "mean_difference": 0.425, "mean_absolute_difference_as_percent_of_the_mean_size": 22.0, "mean_absolute_difference_in_changes_between_members_as_percent_of_their_mean_size": 216.7}, "RPBE against r²SCAN+rVV10": {"on_each_member's_sign": {"agree": 2, "disagree": 0}, "on_each_pair's_order": {"agree": 1, "disagree": 0}, "mean_difference": 0.15, "mean_absolute_difference_as_percent_of_the_mean_size": 7.8, "mean_absolute_difference_in_changes_between_members_as_percent_of_their_mean_size": 266.7}, "ωB97M-V on a cluster against r²SCAN+rVV10": {"on_each_member's_sign": {"agree": 2, "disagree": 0}, "on_each_pair's_order": {"agree": 1, "disagree": 0}, "mean_difference": 0.28, "mean_absolute_difference_as_percent_of_the_mean_size": 14.5, "mean_absolute_difference_in_changes_between_members_as_percent_of_their_mean_size": 233.3}}}, {"quantity": "the saddle's energy from the gas, in eV", "methods_and_checks": ["Plane-wave PAW DFT on slabs in VASP 6.6.1, with no zero-point terms. A learned potential proposed the structures, r²SCAN+rVV10 converged them, and any other method is a single point on those. Where 17 saddles from the same search were set against experiments, mostly for small molecules on silicon and metals, r²SCAN+rVV10's energy from the gas was off by 0.38 eV on average (70% of their mean size), and too low in 16. Against seven measured activation energies of eliminations from silanes, halodisilanes and germanes in the gas, r²SCAN+rVV10 with zero-point terms was off by 0.18 eV on average (8%), and missed our mark on the changes between like reactions (0.28 eV off, or about 100% of their mean size). On those molecules ωB97M-V (7%) and CCSD(T) (5%) met our marks. The highest step of one atom's removal didn't predict the measured activation energies of eight whole etches of Si and SiO₂, and missed our mark. Three of those, all by halogens or their atoms, had a stage for which no path to a stable product was found, and the other five were off by 0.8 eV on average (about 80%). These checks, and any counts of repeated searches, are from calculations in our DFT code, another code. The quickest 26 of 28 steps that were searched afresh in both codes had the same sort of outcome, though in one a search found only a part of the path. Their r²SCAN+rVV10 barriers and other energies differed by a mean 0.018 eV (under 2%), and by at most 0.05 eV but for two reaction energies (0.13 and 0.28 eV), whose searches probably found different products. The other 2 weren't compared. RPBE has no dispersion term, so can put a state that dispersion binds, as it does a large adsorbed molecule, far too high. The methods' agreement is therefore also counted without it. A value “on a cluster” is a hybrid's on the slab, corrected to the named method on a cluster that is cut from it, and so isn't independent of that hybrid's."], "members": [{"member": "H₂O", "note": "Its own record lists a doubt.", "r²SCAN+rVV10": 1.24, "CCSD(T) on a cluster": 1.88, "HSE06-D3(BJ)": 1.57, "rev-vdW-DF2": 1.21, "RPBE": 1.94, "ωB97M-V on a cluster": 1.67}, {"member": "none", "r²SCAN+rVV10": 1.74, "CCSD(T) on a cluster": 2.16, "HSE06-D3(BJ)": 1.94, "rev-vdW-DF2": 1.65, "RPBE": 1.97, "ωB97M-V on a cluster": 1.98}], "agreement": {"margin": 0.03, "all methods but CCSD(T) on a cluster and RPBE and ωB97M-V on a cluster": {"on_each_member's_sign": {"agree": 2, "disagree": 0}, "on_each_pair's_order": {"agree": 1, "disagree": 0}}, "all methods": {"on_each_member's_sign": {"agree": 2, "disagree": 0}, "on_each_pair's_order": {"agree": 0, "disagree": 0, "too_close_to_tell": 1}}, "HSE06-D3(BJ) against r²SCAN+rVV10": {"on_each_member's_sign": {"agree": 2, "disagree": 0}, "on_each_pair's_order": {"agree": 1, "disagree": 0}, "mean_difference": 0.265, "mean_absolute_difference_as_percent_of_the_mean_size": 17.8, "mean_absolute_difference_in_changes_between_members_as_percent_of_their_mean_size": 26.0}, "rev-vdW-DF2 against r²SCAN+rVV10": {"on_each_member's_sign": {"agree": 2, "disagree": 0}, "on_each_pair's_order": {"agree": 1, "disagree": 0}, "mean_difference": -0.06, "mean_absolute_difference_as_percent_of_the_mean_size": 4.0, "mean_absolute_difference_in_changes_between_members_as_percent_of_their_mean_size": 12.0}, "CCSD(T) on a cluster against r²SCAN+rVV10": {"on_each_member's_sign": {"agree": 2, "disagree": 0}, "on_each_pair's_order": {"agree": 1, "disagree": 0}, "mean_difference": 0.53, "mean_absolute_difference_as_percent_of_the_mean_size": 35.6, "mean_absolute_difference_in_changes_between_members_as_percent_of_their_mean_size": 44.0}, "RPBE against r²SCAN+rVV10": {"on_each_member's_sign": {"agree": 2, "disagree": 0}, "on_each_pair's_order": {"agree": 0, "disagree": 0, "too_close_to_tell": 1}, "mean_difference": 0.465, "mean_absolute_difference_as_percent_of_the_mean_size": 31.2, "mean_absolute_difference_in_changes_between_members_as_percent_of_their_mean_size": 94.0}, "ωB97M-V on a cluster against r²SCAN+rVV10": {"on_each_member's_sign": {"agree": 2, "disagree": 0}, "on_each_pair's_order": {"agree": 1, "disagree": 0}, "mean_difference": 0.335, "mean_absolute_difference_as_percent_of_the_mean_size": 22.5, "mean_absolute_difference_in_changes_between_members_as_percent_of_their_mean_size": 38.0}}}, {"quantity": "the adsorption energy, in eV", "methods_and_checks": ["Plane-wave PAW DFT on slabs in VASP 6.6.1, with no zero-point terms. A learned potential proposed the structures, r²SCAN+rVV10 converged them, and any other method is a single point on those. Where 17 saddles from the same search were set against experiments, mostly for small molecules on silicon and metals, r²SCAN+rVV10's energy from the gas was off by 0.38 eV on average (70% of their mean size), and too low in 16. Against seven measured activation energies of eliminations from silanes, halodisilanes and germanes in the gas, r²SCAN+rVV10 with zero-point terms was off by 0.18 eV on average (8%), and missed our mark on the changes between like reactions (0.28 eV off, or about 100% of their mean size). On those molecules ωB97M-V (7%) and CCSD(T) (5%) met our marks. The highest step of one atom's removal didn't predict the measured activation energies of eight whole etches of Si and SiO₂, and missed our mark. Three of those, all by halogens or their atoms, had a stage for which no path to a stable product was found, and the other five were off by 0.8 eV on average (about 80%). These checks, and any counts of repeated searches, are from calculations in our DFT code, another code. The quickest 26 of 28 steps that were searched afresh in both codes had the same sort of outcome, though in one a search found only a part of the path. Their r²SCAN+rVV10 barriers and other energies differed by a mean 0.018 eV (under 2%), and by at most 0.05 eV but for two reaction energies (0.13 and 0.28 eV), whose searches probably found different products. The other 2 weren't compared. RPBE has no dispersion term, so can put a state that dispersion binds, as it does a large adsorbed molecule, far too high. The methods' agreement is therefore also counted without it. A value “on a cluster” is a hybrid's on the slab, corrected to the named method on a cluster that is cut from it, and so isn't independent of that hybrid's."], "members": [{"member": "H₂O", "note": "Its own record lists a doubt.", "r²SCAN+rVV10": -0.71, "CCSD(T) on a cluster": -0.57, "HSE06-D3(BJ)": -0.65, "rev-vdW-DF2": -0.65, "RPBE": -0.26, "ωB97M-V on a cluster": -0.64}, {"member": "none", "r²SCAN+rVV10": -0.16, "CCSD(T) on a cluster": -0.1, "HSE06-D3(BJ)": -0.14, "rev-vdW-DF2": -0.14, "RPBE": 0.0, "ωB97M-V on a cluster": -0.13}], "agreement": {"margin": 0.03, "all methods but CCSD(T) on a cluster and RPBE and ωB97M-V on a cluster": {"on_each_member's_sign": {"agree": 2, "disagree": 0}, "on_each_pair's_order": {"agree": 1, "disagree": 0}}, "all methods": {"on_each_member's_sign": {"agree": 1, "disagree": 0, "too_close_to_tell": 1}, "on_each_pair's_order": {"agree": 1, "disagree": 0}}, "HSE06-D3(BJ) against r²SCAN+rVV10": {"on_each_member's_sign": {"agree": 2, "disagree": 0}, "on_each_pair's_order": {"agree": 1, "disagree": 0}, "mean_difference": 0.04, "mean_absolute_difference_as_percent_of_the_mean_size": 9.2, "mean_absolute_difference_in_changes_between_members_as_percent_of_their_mean_size": 7.3}, "rev-vdW-DF2 against r²SCAN+rVV10": {"on_each_member's_sign": {"agree": 2, "disagree": 0}, "on_each_pair's_order": {"agree": 1, "disagree": 0}, "mean_difference": 0.04, "mean_absolute_difference_as_percent_of_the_mean_size": 9.2, "mean_absolute_difference_in_changes_between_members_as_percent_of_their_mean_size": 7.3}, "CCSD(T) on a cluster against r²SCAN+rVV10": {"on_each_member's_sign": {"agree": 2, "disagree": 0}, "on_each_pair's_order": {"agree": 1, "disagree": 0}, "mean_difference": 0.1, "mean_absolute_difference_as_percent_of_the_mean_size": 23.0, "mean_absolute_difference_in_changes_between_members_as_percent_of_their_mean_size": 14.5}, "RPBE against r²SCAN+rVV10": {"on_each_member's_sign": {"agree": 1, "disagree": 0, "too_close_to_tell": 1}, "on_each_pair's_order": {"agree": 1, "disagree": 0}, "mean_difference": 0.305, "mean_absolute_difference_as_percent_of_the_mean_size": 70.1, "mean_absolute_difference_in_changes_between_members_as_percent_of_their_mean_size": 52.7}, "ωB97M-V on a cluster against r²SCAN+rVV10": {"on_each_member's_sign": {"agree": 2, "disagree": 0}, "on_each_pair's_order": {"agree": 1, "disagree": 0}, "mean_difference": 0.05, "mean_absolute_difference_as_percent_of_the_mean_size": 11.5, "mean_absolute_difference_in_changes_between_members_as_percent_of_their_mean_size": 7.3}}}, {"quantity": "the reaction energy, in eV", "methods_and_checks": ["Plane-wave PAW DFT on slabs in VASP 6.6.1, with no zero-point terms. A learned potential proposed the structures, r²SCAN+rVV10 converged them, and any other method is a single point on those. Where 17 saddles from the same search were set against experiments, mostly for small molecules on silicon and metals, r²SCAN+rVV10's energy from the gas was off by 0.38 eV on average (70% of their mean size), and too low in 16. Against seven measured activation energies of eliminations from silanes, halodisilanes and germanes in the gas, r²SCAN+rVV10 with zero-point terms was off by 0.18 eV on average (8%), and missed our mark on the changes between like reactions (0.28 eV off, or about 100% of their mean size). On those molecules ωB97M-V (7%) and CCSD(T) (5%) met our marks. The highest step of one atom's removal didn't predict the measured activation energies of eight whole etches of Si and SiO₂, and missed our mark. Three of those, all by halogens or their atoms, had a stage for which no path to a stable product was found, and the other five were off by 0.8 eV on average (about 80%). These checks, and any counts of repeated searches, are from calculations in our DFT code, another code. The quickest 26 of 28 steps that were searched afresh in both codes had the same sort of outcome, though in one a search found only a part of the path. Their r²SCAN+rVV10 barriers and other energies differed by a mean 0.018 eV (under 2%), and by at most 0.05 eV but for two reaction energies (0.13 and 0.28 eV), whose searches probably found different products. The other 2 weren't compared. RPBE has no dispersion term, so can put a state that dispersion binds, as it does a large adsorbed molecule, far too high. The methods' agreement is therefore also counted without it. A value “on a cluster” is a hybrid's on the slab, corrected to the named method on a cluster that is cut from it, and so isn't independent of that hybrid's. A relay comes back unchanged, so it can't change this energy. Any differences here only show which forms of the surface and the product each case's search found."], "members": [{"member": "H₂O", "note": "Its own record lists a doubt.", "r²SCAN+rVV10": -0.22, "CCSD(T) on a cluster": -0.19, "HSE06-D3(BJ)": -0.07, "rev-vdW-DF2": -0.14, "RPBE": 0.31, "ωB97M-V on a cluster": -0.31}, {"member": "none", "r²SCAN+rVV10": -0.22, "CCSD(T) on a cluster": -0.19, "HSE06-D3(BJ)": -0.07, "rev-vdW-DF2": -0.14, "RPBE": 0.31, "ωB97M-V on a cluster": -0.31}], "agreement": {"margin": 0.03, "all methods but CCSD(T) on a cluster and RPBE and ωB97M-V on a cluster": {"on_each_member's_sign": {"agree": 2, "disagree": 0}, "on_each_pair's_order": {"agree": 0, "disagree": 0, "too_close_to_tell": 1}}, "all methods": {"on_each_member's_sign": {"agree": 0, "disagree": 2}, "on_each_pair's_order": {"agree": 0, "disagree": 0, "too_close_to_tell": 1}}, "HSE06-D3(BJ) against r²SCAN+rVV10": {"on_each_member's_sign": {"agree": 2, "disagree": 0}, "on_each_pair's_order": {"agree": 0, "disagree": 0, "too_close_to_tell": 1}, "mean_difference": 0.15, "mean_absolute_difference_as_percent_of_the_mean_size": 68.2, "mean_absolute_difference_in_changes_between_members_as_percent_of_their_mean_size": null}, "rev-vdW-DF2 against r²SCAN+rVV10": {"on_each_member's_sign": {"agree": 2, "disagree": 0}, "on_each_pair's_order": {"agree": 0, "disagree": 0, "too_close_to_tell": 1}, "mean_difference": 0.08, "mean_absolute_difference_as_percent_of_the_mean_size": 36.4, "mean_absolute_difference_in_changes_between_members_as_percent_of_their_mean_size": null}, "CCSD(T) on a cluster against r²SCAN+rVV10": {"on_each_member's_sign": {"agree": 2, "disagree": 0}, "on_each_pair's_order": {"agree": 0, "disagree": 0, "too_close_to_tell": 1}, "mean_difference": 0.03, "mean_absolute_difference_as_percent_of_the_mean_size": 13.6, "mean_absolute_difference_in_changes_between_members_as_percent_of_their_mean_size": null}, "RPBE against r²SCAN+rVV10": {"on_each_member's_sign": {"agree": 0, "disagree": 2}, "on_each_pair's_order": {"agree": 0, "disagree": 0, "too_close_to_tell": 1}, "mean_difference": 0.53, "mean_absolute_difference_as_percent_of_the_mean_size": 240.9, "mean_absolute_difference_in_changes_between_members_as_percent_of_their_mean_size": null}, "ωB97M-V on a cluster against r²SCAN+rVV10": {"on_each_member's_sign": {"agree": 2, "disagree": 0}, "on_each_pair's_order": {"agree": 0, "disagree": 0, "too_close_to_tell": 1}, "mean_difference": -0.09, "mean_absolute_difference_as_percent_of_the_mean_size": 40.9, "mean_absolute_difference_in_changes_between_members_as_percent_of_their_mean_size": null}}}]}